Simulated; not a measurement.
{"formula": "BaSrCa", "space_group": "Fmm2", "property": "magnetic moments under pressure", "method": {"name": "r²SCAN, from cells of slightly less and more volume with the shape and atoms relaxed, at 0 K", "program": "dft", "known_error": "In our tests of r²SCAN on three strongly magnetic metals, the net moment's fall with pressure was within 12% of the measured one in two of them, but three times too small in YFe₂, and in 29 crystals whose d ln m/d ln V was 1 or more, another meta-GGA found no magnetic order in half, and typically differed by a factor of two in the rest."}, "caution": "Some of these results are doubtful; see the notes after them.", "values": {"log_moment_slope_with_log_volume": 0.09, "hydrostatic_bulk_modulus_GPa": 11.5}, "structure": {"cell": {"a": 6.017, "b": 6.072, "c": 18.249}, "sites": [["Ba", "4a", 0, 0, 0], ["Sr", "4a", 0, 0, 0.3175], ["Ca", "4a", 0, 0, 0.6637]], "relaxed_in": "r²SCAN", "starting_structure": "a calculated one from the Alexandria database"}, "ground_state": {"method": "r²SCAN", "program": "dft", "energy_above_hull_meV_per_atom": 26, "magnetic_order": "antiferromagnetic"}, "notes_on_the_results": {"notes": ["With 2% less and more volume (steps of 0.02 in ln V), and the shape and atoms relaxed, in the same magnetic order, the pressure changes by +0.23 and −0.23 GPa, which is a bulk modulus of 11.5 GPa. Each 1% of volume changes a by 0.65%, b by 0.19% and c by 0.16%.", "The integral of the spin density's size, which is 0.55 μB per atom, changes by −0.24% when squeezed and by +0.10% when stretched, so d ln m/d ln V is 0.09.", "Its elastic constants didn't settle whether the structure is mechanically stable, and these results are for it with its symmetry kept.", "The remaining notes are on the crystal's structure and ground state.", "The crystal's relaxation moved far from the starting structure.", "The crystal's structure is within 0.1 Å of space group I4mm.", "Only some starts reach its moments, and DFT often gives such a metal moments that the real one lacks, so this one's may not be real.", "In its magnetic order, a distortion strains the crystal by up to 0.5%, which is averaged out in the structure that is given."]}, "run_times": {"this_property": ["r²SCAN relaxation in a fixed cell, 11 runs (6 atoms, 300 k-points, spin-polarised): from 2.0 min (1 step) to 4.5 min (3 steps) on 16 vCPUs (Intel Xeon), summing to 34 min."]}}